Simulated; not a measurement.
{"formula": "Zr2Se", "space_group": "C2/m", "property": "Bader charges", "method": {"name": "r²SCAN, with Bader's analysis of the density", "program": "our DFT code", "known_error": "In our tests on over 100 crystals, our DFT code's and VASP's mean charges of an element differed by 0.01 e in the median, and by about 0.3 e at most, in perchlorates, where our DFT code's match a calculation with all the electrons."}, "notes": ["Sites are numbered by element in the order of the structure's list, and are given only where an element's atoms differ by 0.05 e or more.", "A Bader charge is not an oxidation state: in a salt it's usually smaller, and in an alloy it also counts how the atoms share the space.", "Our own script averages the atoms' charges, and gives any maximum of the density on a bond between two like atoms of a non-metal or metalloid to those atoms.", "Electrons between the atoms, as in an electride, count as an atom's unless the density has a maximum there."], "structure": {"cell": {"a": 15.206, "b": 3.644, "c": 9.901, "beta": 90.45}, "sites": [["Zr", "4i", 0.0857, 0, 0.0813], ["Zr", "4i", 0.2174, 0, 0.3754], ["Zr", "4i", 0.2525, 0, 0.8778], ["Zr", "4i", 0.4106, 0, 0.1779], ["Se", "4i", 0.1453, 0, 0.6305], ["Se", "4i", 0.4123, 0, 0.7094]], "relaxed_in": "r²SCAN", "starting_structure": "a calculated one from the Alexandria database"}, "values": {"mean_charges_e": {"Zr": 0.67, "Se": -1.33}, "charges_of_unlike_sites_e": {"Zr1": 0.23, "Zr2": 1.13, "Zr3": 0.47, "Zr4": 0.84}, "mean_basin_volumes_Å3": {"Zr": 19.5, "Se": 29.6}}, "ground_state": {"method": "r²SCAN", "program": "our DFT code", "energy_above_hull_meV_per_atom": 95, "magnetic_order": "none"}, "notes_on_the_results": {"notes": ["The remaining notes are on the crystal's structure and ground state.", "The crystal lies 95 meV per atom above another structure of this formula, a measured one (COD 2107069) in space group Pnnm."]}, "run_times": {"this_property": ["Our DFT code, r²SCAN single point with Bader charges (12 atoms, 400 k-points): 20 s on 16 vCPUs (AMD EPYC)."]}}